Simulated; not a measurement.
{"formula": "Sr3O(CO4)", "space_group": "I4/mcm", "property": "point defect", "of": {"defect": "N on O's site", "site": ["O", "16l", 0.1182, 0.6182, 0.3328]}, "method": {"name": "r²SCAN supercell at one k-point, searched from several starting structures in PBEsol, relaxed in VASP, given its energies by single points in our DFT code, corrected for its size, and set against HSE06's band edges", "program": "VASP 6.6.1 for the supercells' structures, with our DFT code for their energies, our DFT code for the band edges and the permittivity, our DFT code for the search for higher spins, and pydefect 0.10.1 for the correction", "known_error": "Twenty-four acceptors' levels were 0.26 eV from measured ones on average, and mostly too deep; formation energies were 0.5 eV off for Schottky and Frenkel pairs, nearly all in halides, and a like calculation of neutral oxygen vacancies was 0.8 eV off. All those tests but the oxygen vacancies' had VASP's energies for the supercells, and not our DFT code's. For those energies the cells weren't relaxed again in our DFT code, which would usually change the energies only slightly. A capture's relaxation and emission peak are more sensitive to that."}, "notes": ["The remaining notes are on the crystal's structure and ground state.", "The gap in r²SCAN is typically 20 to 30% too narrow, by our tests."], "caution": "Some of these results are doubtful; see the notes after them.", "structure": {"cell": {"a": 6.816, "c": 10.023}, "sites": [["Sr", "4a", 0, 0, 0.25], ["Sr", "8h", 0.1814, 0.6814, 0], ["C", "4b", 0, 0.5, 0.25], ["O", "4c", 0, 0, 0], ["O", "16l", 0.1182, 0.6182, 0.3328]], "relaxed_in": "r²SCAN", "starting_structure": "a guess, made by putting other elements into a known structure and scaling its cell"}, "values": {"host_band_gap_eV": 6.58, "stable_charges": null, "transition_levels": [{"charges": "+2/+1", "above_valence_band_eV": null, "below_conduction_band_eV": null}, {"charges": "+1/0", "above_valence_band_eV": null, "below_conduction_band_eV": null}, {"charges": "0/-1", "above_valence_band_eV": 2.36, "below_conduction_band_eV": 4.22}], "formation_energy_with_fermi_level_at_valence_band_top_eV": {"+2": 0.13, "+1": null, "0": 2.51, "-1": 4.87}, "formation_energy_with_fermi_level_in_mid_gap_eV": 1.58, "growth_for_these_energies": {"favours_the_defect": "most", "chemical_potentials_from_elements_at_0_K_eV": {"N": -1.03, "O": -3.18}, "in_equilibrium_with": ["the phases into which the crystal would decompose, in its place", "elemental C", "N₂ gas at 1000 K and 1 bar", "solid SrO from the Materials Project", "solid SrCO₃ from the Materials Project"]}, "unpaired_electrons": {"+2": 1, "+1": null, "0": 1, "-1": 0}, "capture_of_a_carrier": {"charge_before": 0, "captures": "electron", "zero_phonon_line_eV": 4.22, "relaxation_energy_eV": 1.26, "mean_phonon_energy_meV": 78, "huang_rhys_factor": null, "classical_barrier_to_nonradiative_capture_eV": 1.75, "emission_peak_if_radiative_eV": 2.97, "emission_width_at_300_K_eV": 0.77}}, "ground_state": {"method": "r²SCAN", "program": "our DFT code", "energy_above_hull_meV_per_atom": 71, "magnetic_order": "none"}, "notes_on_the_results": {"notes": ["Charges from +3 to −1 were calculated, in a supercell of 72 atoms whose images lie 9.6 Å apart. There, at one mean-value k-point, away from Γ, VASP relaxed 17 defect structures with PBEsol, and then, with r²SCAN, the best at each charge that the defect held. A relaxation stops, often at its first step in the second functional, once it is predicted to gain under 4 meV more in the first or 8 meV in the second, and that gain is counted. One that runs out of steps may have up to 50 meV left. The size correction (after Kumagai and Oba) uses a static permittivity of 13.6 to 17.1 by axis. Of two sites it is on the one that is lowest at a charge of −1, by 1.44 eV in PBEsol. Its other charges were started only there, and on another site its levels may differ.", "Aligned by the mean electrostatic potential, HSE06's valence-band top lies 0.80 eV below r²SCAN's, and its conduction-band bottom 0.37 eV above r²SCAN's, whose gap is 5.41 eV with the supercell's settings. Unless it is said below, a deep level stays put while those edges move, so its depth changes by that edge's shift.", "The formation energies and levels are from single points in our DFT code with r²SCAN, at the same k-point, on the structures that VASP relaxed: the perfect cell's and the defect's at charges of +3, +2, +1, 0 and −1. The elements' energies are our DFT code's too, as the chemical potentials are. The structures, the spins, the orbitals that decide which states count and the relaxation that follows a capture are VASP's. So are r²SCAN's own gap and band edges above, and the energy by which the perfect crystal traps a carrier, which therefore compares only roughly with the energies here.", "At a charge of −1, it has 1 C at 1.38 Å, where O had 1 C at 1.41 Å. At a charge of 0, with one unpaired electron and 68% of the atoms' spin on one N, it has 1 C at 1.42 Å, where O had 1 C at 1.41 Å. At a charge of +1, it has 1 C at 1.37 Å and 1 O at 1.56 Å, where O had 1 C at 1.41 Å, and lies 0.6 Å off the site. At a charge of +2, with one unpaired electron and 80% of the atoms' spin on one N and one O, it has 1 O at 1.37 Å and 1 C at 1.40 Å, where O had 1 C at 1.41 Å, and lies 0.9 Å off the site.", "These energies put the crystal 71 meV per atom above its competing phases of other formulas, so it is taken as level with them, which narrows the chemical potentials' range or fixes them.", "Where a closed shell's last filled and first empty orbitals lay close in energy and were at least partly localised, our DFT code relaxed it in r²SCAN both without spin and as a triplet. For the charge of +3, where they lay 0.05 eV apart, the triplet puts a hole into the valence band, and so isn't counted as a state of the defect; its total energy is 0.34 eV lower than the closed shell's. With the true, wider gap the defect might hold such a triplet, so the spin at +3 is unsure in r²SCAN. No state with opposed spins and no net moment was sought.", "For the charge of +3 the higher spin is passed over only for how its spread carriers are counted. With the true, wider gap the defect might hold them otherwise than in r²SCAN, and that spin might then be the lower. So the energy at a charge of +3 turns on that, and isn't settled. That leaves the list of stable charges unsettled.", "At a charge of 0 the defect can capture an electron from the conduction-band bottom, which frees 4.22 eV. The atoms then move, by 4.2 amu^½ Å in mass-weighted distance, and give 1.26 eV to phonons, so the emission peaks at 2.97 eV. Of that relaxation, 0.48 eV is the correction for the cell's size, mostly for the ions' polarisation beyond it. The motion and its forces are only those within the cell. By the forces that set off that motion, the phonons' mean energy is 78 meV, and so the Huang–Rhys factor is 16. That makes the band 0.74 eV wide at half its height in the cold, and 0.77 eV at 300 K. The two states' parabolas cross 1.7 eV up, which is the classical barrier to capture without light. Any error in HSE06's gap passes into these energies. Stiff modes rule the phonons' mean energy, and far softer ones the atoms' motion, so that Huang–Rhys factor can't be trusted. The electron is taken from its band's edge, though by this method it first traps itself in this crystal, by 0.38 eV, which would lower the zero-phonon line by as much. In our tests in GaN, this method's emission peaks were 0.15 to 0.9 eV too low.", "This method gives each carrier all of its band edge's move from r²SCAN to HSE06, or none of it, though a carrier may really take a part. Carriers that several atoms near the defect share are given none, which may leave the calculated state too low at a charge of +3 and +2. So the energy at a charge of +3 turns on that, and isn't settled.", "N₂ and O₂ are taken as no richer than at 1000 K and 1 bar, and all else is at 0 K. With the Fermi level less than 1.71 eV below the conduction-band bottom its energy is below zero, so it would form until it had pushed the Fermi level back. No growth is in equilibrium with so unstable a crystal. Its own atoms' chemical potentials are on average 0.07 eV higher than those that are used, and one element's may be many times that, which would shift the formation energies, but not the levels.", "The charge +1 came out stable by no more than this method's error, so it may not be stable at all. Only the nearest neighbours are listed, so longer bonds may be left out. HSE06 often makes so wide a gap too narrow, by a few tenths of an eV or, in the widest, by over 2 eV, so levels may lie further from one edge or both than is given, and one just inside the true gap may be missed. The edges' error also passes into the formation energies of charged states, and of those with a shallow or localised carrier.", "With two or more holes, this defect may have a lower structure than the search found, since the atoms around it can then bond or move in more ways than were tried. So the values that this is likeliest to change aren't given, and the others are for the structures that were found."]}, "run_times": {"this_property": ["Our DFT code, r²SCAN single point (18 atoms, 75 k-points): 6 s on 4 vCPUs (Intel Xeon).", "Our DFT code, HSE06 single point with band energies (18 atoms, 3×3×3 k-mesh, bands at 2 k-points): 27 s on 16 vCPUs (AMD EPYC).", "Our DFT code, r²SCAN single point with band energies (18 atoms, 75 k-points, bands at 4 k-points): 13 s on 4 vCPUs (Intel Xeon).", "Our DFT code, r²SCAN DFPT Γ-point phonons, permittivity and Born charges with their ground state (18 atoms, 75 k-points, further k-points of its own for the field's response): 41 s on 16 vCPUs (Intel Xeon).", "pydefect, finite-size charge corrections, 21 runs: 2 to 4 s each on 4 vCPUs (AMD EPYC), summing to 55 s.", "Our DFT code, r²SCAN relaxation of a supercell's atoms, to compare its spins, 2 runs (72 atoms, 1 k-point): 1.7 min (2 steps) and 5.1 min (spin-polarised, 4 steps) on 4 vCPUs (Intel Xeon).", "Our DFT code, r²SCAN single point, 6 runs (72 atoms, 1 k-point): from 24 s (charged cell) to 44 s (spin-polarised) on 4 vCPUs (Intel Xeon), summing to 3.4 min.", "Its runs, timed or not, include those on the perfect crystal, and any on an element, but not those behind its hull of competing phases."]}}